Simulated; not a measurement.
{"formula": "Dy2NpN4", "space_group": "Pbam", "property": "magnetic ground state among collinear orders", "method": {"name": "r²SCAN", "program": "our DFT code", "known_error": "On compounds of Ce, Yb and the actinides in our tests, it told rightly whether a magnet has a net moment or is an antiferromagnet in 29 of 41, and gave moments to 30 of 43 that have no magnetic order."}, "notes": ["The moments are spins alone, and a site's is that within a sphere whose radius is about 0.4 of its atom's shortest bond.", "A label such as N2 counts that element's sites, in the structure's order.", "The values with spin–orbit coupling rest on a further run, with no atom moved and the spins started along c. All the others leave it out. That run, and the one without it on the same k-points, are VASP's in r²SCAN, since our DFT code can't add it with our PAW files that hold 4f electrons in the core. VASP's hold them there too. A small change in an actinide's spin doesn't show that the coupling matters little.", "Dy is calculated as trivalent, with its 4f electrons held in the core, so their moment and levels are left out. Its PAW file is pslibrary's, regenerated with an added f projector that was set by agreement with VASP.", "A partly filled 5f shell has several states in r²SCAN, and a calculation can end in one that is up to 0.1 eV per atom above the lowest, with another gap and another ranking of the magnetic orders.", "The moments on neptunium are the spins alone, without the orbital moment, which opposes the spin and is usually as large or larger. The real moments on neptunium, and their order, may be quite different, or they may vanish.", "r²SCAN puts the filled 5f levels of neptunium too high and the empty ones too low, so the real gap may be much wider than r²SCAN's.", "With spin–orbit coupling a gap in r²SCAN is usually too narrow, so it needn't be nearer the real one than the gap without.", "The ground state's values with spin–orbit coupling are our DFT code's without it, plus the changes that VASP finds in r²SCAN, since our DFT code can't add it with our PAW files that hold 4f electrons in the core."], "caution": "Some of these results are doubtful; see the notes after them.", "values": {"magnetic_order_without_4f_moments": "antiferromagnetic", "kind_of_order_is_decided_in_this_method": true, "net_moment_without_4f_moments_μB_per_formula_unit": 0.0, "site_moments_without_4f_moments_μB": {"Np": [1.02, -1.02], "N2": [0.05, -0.05]}, "with_spin_orbit": {"sizes_of_spin_moments_without_4f_moments_μB": {"Np": 0.96}}, "without_it_on_the_same_k_points": {"sizes_of_spin_moments_without_4f_moments_μB": {"Np": 1.04}}, "list_of_orders": [{"order": "the ground state's order (spins opposed in all of the Np–Np pairs at 3.52 Å, none at 5.59 Å and none at 5.79 Å)", "energy_meV_per_magnetic_atom": -9.3}, {"order": "spins opposed in all of the Np–Np pairs at 3.52 Å, half at 5.59 Å and all at 5.79 Å", "energy_meV_per_magnetic_atom": -7.4}, {"order": "spins opposed in all of the Np–Np pairs at 3.52 Å, half at 5.59 Å and none at 5.79 Å", "energy_meV_per_magnetic_atom": -5.9}, {"order": "spins opposed in all of the Np–Np pairs at 3.52 Å, all at 5.59 Å and none at 5.79 Å", "energy_meV_per_magnetic_atom": -2.4}, {"order": "parallel spins", "energy_meV_per_magnetic_atom": 0}]}, "structure": {"cell": {"a": 5.792, "b": 9.574, "c": 3.517}, "sites": [["Dy", "4g", 0.0692, 0.3218, 0], ["Np", "2b", 0, 0, 0.5], ["N", "4g", 0.2313, 0.0472, 0], ["N", "4h", 0.1394, 0.8065, 0.5]], "relaxed_in": "r²SCAN", "starting_structure": "a calculated one from the Alexandria database"}, "ground_state": {"method": "r²SCAN", "program": "our DFT code", "energy_above_hull_meV_per_atom": 0}, "notes_on_the_results": {"notes": ["By their coarse meshes of k-points, the list's energies can be several meV off.", "Spins are opposed in all of the Np–Np pairs at 3.52 Å. The spins form alternating (001) layers, 3.5 Å apart.", "This is the lowest state found from nine collinear starts. The list's distances and energies, per Np, are from rougher runs with fewer k-points, on the structure relaxed from parallel spins. With the full k-points, and relaxed only where that promised a gain, this state lies 9.3 meV per Np below parallel spins. Relaxing this order promised next to no gain, so its structure is the one to which the parallel start relaxed. The list leaves out further states, from −0.9 up.", "The ground state's band edges weren't searched for again with spin–orbit coupling, so its gap with that may be too wide."]}}